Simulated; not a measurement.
{"formula": "MgZr4Co2In4", "space_group": "P2/m", "property": "relaxed structure and formation energy", "method": {"name": "r²SCAN", "program": "dft", "known_error": "On magnetic metals in our tests, it missed measured formation enthalpies by 0.08 eV per atom and volumes by 2% on average. Its competing phases and elements may have used any of our builds. Put on one zero, their energies agreed within 0.13 meV per atom in nine of ten, but about one magnetic run in fifty ended in another state."}, "notes": ["A learned potential took the relaxation's first steps, and DFT finished it. No distortion of lower symmetry was looked for, except any that an order of spins or orbitals brings, so the crystal may be unstable against one.", "The hull is built from a list of measured and predicted phases of these elements, in the same method. Most of those were relaxed by a learned potential and then loosely by DFT, which in a few left the potential's cell as it was.", "In our tests the cohesive energies of 22 transition metals missed by 0.4 eV per atom on average, and a compound carries its elements' errors in proportion.", "The states at the Fermi level are averaged over about 0.1 eV.", "A label such as Zr1 counts that element's sites, in the structure's order.", "Our list of phases has no other structure of this formula, so none was compared.", "r²SCAN puts the magnetic metals Cr, Fe and Co too low in energy beside many of their compounds, so one that has been made can seem unstable, most of all where that element is among its competing phases. In our tests, the formation energies of CoSb, Co₂P, Zr₂Co, HfCo₂, FeGe, FeSi and Cr₃Si lay about 0.1 to 0.2 eV per atom above measured ones, but those of Pt's alloys with Cr or Fe (CrPt₃, FePt, FePt₃ and Fe₃Pt) lay about as far below.", "r²SCAN can give a metal moments that are too large, or that the real one lacks, and can choose the wrong order."], "values": {"formation_energy_eV_per_atom": -0.347, "energy_above_hull_meV_per_atom": 39, "cohesive_energy_eV_per_atom": 4.3, "band_gap_eV": 0.0, "states_at_fermi_level_per_eV_per_atom": 0.52, "unenhanced_sommerfeld_coefficient_mJ_per_K2_per_mol_of_atoms": 1.23, "density_g_per_cm3": 7.17, "volume_Å3_per_atom": 20.34, "magnetic_order": "ferrimagnetic", "kind_of_order_is_decided_in_this_method": true, "net_moment_μB_per_formula_unit": 0.41, "dimensions_of_bonding": 3, "is_polar": false, "nearest_neighbours_Å": {"Co–Co": 2.58, "Zr–Co": 2.58, "Co–In": 2.8, "Mg–In": 2.87}, "neighbours": {"Mg": "4 In (2 at 2.87 and 2 at 2.96 Å), 4 Zr at 3.25 Å and 2 Mg at 3.27 Å", "Zr1": "4 Co (2 at 2.65 and 2 at 2.71 Å), 6 In (2 at 3.15, 2 at 3.22 and 2 at 3.26 Å) and 3 Zr (2 at 3.27 and 1 at 3.37 Å)", "Zr2": "2 Co at 2.58 Å (78° apart), 6 In (2 at 3.06 and 4 at 3.14 Å), 2 Mg at 3.25 Å and 2 Zr at 3.27 Å", "Co": "1 Co at 2.58 Å, 6 Zr (2 at 2.58, 2 at 2.65 and 2 at 2.71 Å) and 2 In at 2.80 and 2.91 Å", "In1": "1 Co at 2.91 Å, 1 Mg at 2.96 Å, 6 Zr (2 at 3.14, 2 at 3.22 and 2 at 3.26 Å) and 4 In (1 at 3.22 and 3 at 3.27 Å)", "In2": "1 Co at 2.80 Å, 1 Mg at 2.87 Å, 6 Zr (2 at 3.06, 2 at 3.14 and 2 at 3.15 Å) and 4 In (3 at 3.27 and 1 at 3.48 Å)"}, "lowest_mixture_of_other_formulas": [{"formula": "Zr5Co2In4", "space_group": "Pbam", "share_of_atoms": 0.556, "formation_energy_eV_per_atom": -0.428, "structure_is_by_analogy": true}, {"formula": "Co2ZrIn", "space_group": "Fm-3m", "share_of_atoms": 0.162, "formation_energy_eV_per_atom": -0.304, "structure_is_from": "the Materials Project"}, {"formula": "Mg3Zr2In3", "space_group": "Pmmm", "share_of_atoms": 0.162, "formation_energy_eV_per_atom": -0.338, "structure_is_by_analogy": true}, {"formula": "MgZrIn2", "space_group": "P4/mmm", "share_of_atoms": 0.121, "formation_energy_eV_per_atom": -0.374, "structure_is_from": "Alexandria"}], "energy_above_that_mixture_meV_per_atom": 39}, "structure": {"cell": {"a": 7.592, "b": 3.27, "c": 9.023, "beta": 92.75}, "sites": [["Mg", "1a", 0, 0, 0], ["Zr", "2n", 0.2949, 0.5, 0.5628], ["Zr", "2n", 0.328, 0.5, 0.1583], ["Co", "2m", 0.4296, 0, 0.3671], ["In", "2m", 0.0464, 0, 0.3275], ["In", "2m", 0.3328, 0, 0.8613]], "relaxed_in": "r²SCAN", "before_relaxation": {"source": "a calculated one, made by putting other elements into a structure from the Materials Project or the Crystallography Open Database and relaxing it with the learned potential PET-OMat", "space_group": "P2/m", "cell": {"a": 7.583, "b": 3.331, "c": 8.962, "beta": 91.9}, "sites": [["Mg", "1a", 0, 0, 0], ["Zr", "2n", 0.2976, 0.5, 0.5653], ["Zr", "2n", 0.3294, 0.5, 0.1648], ["Co", "2m", 0.4278, 0, 0.3673], ["In", "2m", 0.0466, 0, 0.3319], ["In", "2m", 0.3347, 0, 0.8653]]}}, "notes_on_the_results": {"notes": ["The formation energy is relative to hcp Mg, ω-Zr (lower in r²SCAN than its usual form), ferromagnetic fcc Co (lower in r²SCAN than its usual form) and tetragonal In."]}, "run_times": {"relaxation_and_ground_state": ["The learned potential PET-OMat, first guess at the structure, which DFT may not use (11 atoms): 7 s on 4 vCPUs (AMD EPYC).", "r²SCAN single point, 18 runs: from 17 s (11 atoms, 216 k-points, light settings) to 11 min (22 atoms, 108 k-points, spin-polarised, light settings) on 4 vCPUs, summing to 54 min.", "r²SCAN single point, 4 runs (spin-polarised, light settings): from 13 s (11 atoms, 240 k-points) to 67 s (11 atoms, 216 k-points) on 16 vCPUs (AMD EPYC), summing to 2.3 min.", "r²SCAN relaxation, 3 runs (spin-polarised): from 47 s (11 atoms, 180 k-points, 6 steps) to 71 s (22 atoms, 96 k-points, 5 steps) on 16 vCPUs (AMD EPYC), summing to 2.9 min.", "r²SCAN single point, 3 runs (22 atoms, spin-polarised, light settings): from 2.2 min (108 k-points) to 4.7 min (120 k-points) on 4 vCPUs, summing to 9.6 min.", "r²SCAN single point, 2 runs (22 atoms, spin-polarised, light settings): 38 s (120 k-points) and 67 s (108 k-points) on 16 vCPUs (AMD EPYC).", "r²SCAN single point with band energies (22 atoms, 208 k-points, bands at 168 k-points, spin-polarised): 1.7 min on 16 vCPUs (AMD EPYC 9R45).", "Together these used 6.6 vCPU-hours."]}}